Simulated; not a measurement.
{"formula": "Y2Co17", "space_group": "P6_3/mmc", "property": "magnetic ground state among collinear orders", "method": {"name": "r²SCAN", "program": "dft", "known_error": "On metals of V to Ni other than oxides and halides in our tests, it told rightly whether a magnet has a net moment or is an antiferromagnet in 82 of 96, made strong magnets' net moments 14% too large on average, and gave moments to 13 of 22 that have no magnetic order. Its competing phases and elements may have used any of our builds. Put on one zero, their energies agreed within 0.13 meV per atom in nine of ten, but about one magnetic run in fifty ended in another state."}, "notes": ["The moments are spins alone, and a site's is that within a sphere whose radius is about 0.4 of its atom's shortest bond.", "A label such as Y1 counts that element's sites, in the structure's order.", "Moments that are too large can reverse the polarisation's sign, as they do in iron.", "r²SCAN puts the magnetic metals Cr, Fe and Co too low in energy beside many of their compounds, so one that has been made can seem unstable, most of all where that element is among its competing phases.", "In our tests r²SCAN made most magnetic metals' net moments too large, a few by over half. A weak moment can be several times too large, and even a large one may not be real."], "caution": "Some of these results are doubtful; see the notes after them.", "structure": {"cell": {"a": 8.261, "c": 8.068}, "sites": [["Y", "2b", 0, 0, 0.25], ["Y", "2c", "1/3", "2/3", 0.25], ["Co", "4f", "1/3", "2/3", 0.6086], ["Co", "6g", 0.5, 0, 0], ["Co", "12j", 0.3751, 0.0445, 0.25], ["Co", "12k", 0.1661, 0.3322, 0.0151]], "relaxed_in": "r²SCAN", "starting_structure": "a calculated one from the Materials Project"}, "values": {"magnetic_order": "ferromagnetic", "kind_of_order_is_decided_in_this_method": true, "net_moment_μB_per_formula_unit": 28.41, "magnetisation_T": 1.39, "site_moments_μB": {"Y1": -0.27, "Y2": -0.28, "Co1": 1.93, "Co2": 1.87, "Co3": 1.88, "Co4": 1.89}, "spin_polarisation_at_fermi_level_percent": -67, "list_of_orders": [{"order": "parallel spins", "energy_meV_per_magnetic_atom": 0}, {"order": "spins opposed in none of the Co1–Co1 pairs at 2.28 Å, none of the Co2–Co3 pairs at 2.38 Å, none of the Co2–Co4 pairs at 2.39 Å, all of the Co1–Co2 pairs at 2.54 Å and none of the Co3–Co3 pairs at 4.08 Å", "energy_meV_per_magnetic_atom": 90}, {"order": "spins opposed in none of the Co1–Co1 pairs at 2.28 Å, half of the Co2–Co3 pairs at 2.38 Å, none of the Co2–Co4 pairs at 2.39 Å, half of the Co1–Co2 pairs at 2.54 Å and all of the Co3–Co3 pairs at 4.08 Å", "energy_meV_per_magnetic_atom": 198}, {"order": "spins opposed in all of the Co1–Co1 pairs at 2.28 Å, half of the Co2–Co3 pairs at 2.38 Å, none of the Co2–Co4 pairs at 2.39 Å, none of the Co1–Co2 pairs at 2.54 Å and none of the Co3–Co3 pairs at 4.08 Å", "energy_meV_per_magnetic_atom": 217}]}, "measured": ["Measured: saturation magnetisation 1.27 T (Th2Ni17 type, 298 K).", "Measured: saturation magnetisation 1.26 T (hexagonal, 298 K).", "Measured: saturation magnetisation 1.3 T (Th2Ni17 type, 298 K).", "Measured: saturation moment per atom 1.41 μB (hexagonal, low temperature).", "Measured: saturation moment per atom 1.41 μB (hexagonal).", "Measured: saturation moment per atom 1.47 μB (Th2Ni17 type, 4.2 K)."], "ground_state": {"method": "r²SCAN", "program": "dft", "energy_above_hull_meV_per_atom": 2}, "notes_on_the_results": {"notes": ["By their coarse meshes of k-points, the list's energies can be several meV off.", "The polarisation is averaged over about 0.1 eV, and is negative since it favours the minority spin.", "The opposed moments on Y are too small to count in the order's name, and over 0.5 μB they would make it ferrimagnetic.", "This is the lowest state found from 17 collinear starts. The list's distances and energies, per Co, are from rougher runs with fewer k-points, on the structure relaxed from parallel spins. The list leaves out further states, from +225 up."]}}